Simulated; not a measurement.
{"formula": "NaFeGe2O6", "space_group": "C2/c", "property": "lattice thermal conductivity", "of": {"temperature_K": 600}, "method": {"name": "the phonons' Boltzmann equation with three-phonon, four-phonon and isotope scattering but none by spins, and wave-like tunnelling between branches, on forces from r²SCAN+U", "program": "The DFT code, phono3py 4.13 and FourPhonon 1.3, with our own scripts for the force constants", "known_error": "In our test of r²SCAN near 300 K on 7 crystals with such strongly damped phonons, it was typically a factor of 1.4 from the measured value, and mostly too low. None of those was a metal or a magnet, or held hydrogen."}, "notes": ["The crystal is taken as perfectly ordered, and any mixing of its elements on one kind of site, as in a solid solution, would usually lower the conductivity, and greatly if their masses differ widely.", "The conductivity is a mean over directions, for the perfect lattice as it is at 0 K, whether or not that survives to this temperature.", "The force constants were fitted to the forces in 36 randomly displaced supercells, with Born charges found by perturbation theory with PBEsol+U, on the crystal as relaxed in that, with a U of 3.5 eV on Fe.", "The forces are those of the antiferromagnetic state that was calculated, at 0 K. Heat that the spins carry is left out, and so is their scattering of phonons. That scattering would lower the lattice's part, above all where the spins are disordered. In our test at 300 K, MnF₂, MnO and MnTe, and NiO and Fe₂O₃ with a U, came out at 0.7 to 1.4 times their measured conductivities, but Cr₂O₃ at 3.4 times.", "The strongest bonds set the cubic forces' share, which says little of a loosely held atom.", "The carriers' medians are weighted by the heat that each mode carries, and that of the free path needn't be the product of the other two. These medians follow whichever modes still carry the heat, so more scattering can raise them.", "Branches are counted from the lowest at each wavevector.", "The phonons' mesh has 350 wavevectors, and a listed mode's share of the heat is that of all its equivalent wavevectors together. The modes nearest Γ also stand for the longer waves that the mesh misses, so their shares, and those of the lowest frequencies, depend on the mesh. The four-phonon rates are sampled at random, so the lifetime and share of a mode that is scattered mostly that way can be far off.", "Tunnelling between branches is in the conductivity, and is left out of the shares of the heat and of the medians.", "An element's sites are numbered in the order in which the structure lists them.", "The heat capacity and the diffusivity too are the vibrations' alone.", "Wavevectors q are in the reciprocal axes of the conventional cell.", "The remaining notes are on the crystal's structure and ground state.", "In our tests on oxides, the gap in r²SCAN with a U missed measured ones by 0.5 eV on average, and was about as often too wide as too narrow.", "r²SCAN+U can choose the wrong magnetic order, or give one to a crystal that really has none."], "caution": "Some of these results are doubtful; see the notes after them.", "values": {"conductivity_W_per_m_K": 2.0, "conductivity_by_axis_W_per_m_K": {"a": 1.7, "b": 1.9, "c": 2.4}, "isotopically_pure_conductivity_W_per_m_K": 2.0, "conductivity_in_100_nm_grains_W_per_m_K": 1.9, "conductivity_by_axis_within_one_100_nm_grain_W_per_m_K": {"a": 1.6, "b": 1.7, "c": 2.3}, "frequency_below_which_heat_is_carried_in_100_nm_grains_cm-1": {"50%": 75, "90%": 336}, "percent_of_heat_by_the_lowest_three_branches_in_100_nm_grains": 62, "lattice_thermal_diffusivity_mm2_per_s": 0.63, "isochoric_heat_capacity_MJ_per_m3_K": 3.21, "heat_carriers": {"median_free_path_nm": 6.1, "median_speed_km_per_s": 3.2, "median_lifetime_ps": 1.8, "percent_of_heat_capacity_that_carries_half_the_heat": 0.79}, "frequency_below_which_heat_is_carried_cm-1": {"50%": 68, "90%": 295}, "percent_of_heat_by_frequency_cm-1": {"0 to 50": 33, "50 to 100": 33, "100 to 150": 11, "150 to 200": 7, "200 to 250": 3, "250 to 300": 2, "300 to 350": 1, "350 to 400": 1, "400 to 450": 1, "450 to 500": 1, "over 500": 5}, "percent_of_heat_by_branch": {"1": 17, "2": 30, "3": 18, "4": 2, "5": 3, "6": 2, "7 to 60": 27}, "modes_that_carry_the_most_heat": [{"branch": 2, "at": "q = (1/5, 1/5, 0)", "equivalent_wavevectors": 4, "frequency_cm-1": 34, "speed_km_per_s": 3.2, "lifetime_ps": 14, "percent_of_heat": 3.6}, {"branch": 3, "at": "q = (1/5, 0, 0)", "equivalent_wavevectors": 2, "frequency_cm-1": 45, "speed_km_per_s": 6.3, "lifetime_ps": 6.6, "percent_of_heat": 3.3}, {"branch": 2, "at": "q = (0, 0, 1/7)", "equivalent_wavevectors": 2, "frequency_cm-1": 31, "speed_km_per_s": 3.3, "lifetime_ps": 17, "percent_of_heat": 3.2}, {"branch": 2, "at": "q = (0, 1/5, 0)", "equivalent_wavevectors": 2, "frequency_cm-1": 28, "speed_km_per_s": 3.7, "lifetime_ps": 12, "percent_of_heat": 2.5}, {"branch": 3, "at": "q = (0, 1/5, 0)", "equivalent_wavevectors": 2, "frequency_cm-1": 42, "speed_km_per_s": 5.6, "lifetime_ps": 5.3, "percent_of_heat": 2.4}, {"branch": 2, "at": "q = (1/5, 0, 0)", "equivalent_wavevectors": 2, "frequency_cm-1": 26, "speed_km_per_s": 3.5, "lifetime_ps": 12, "percent_of_heat": 1.9}, {"branch": 3, "at": "q = (1/5, 1/5, 0)", "equivalent_wavevectors": 4, "frequency_cm-1": 62, "speed_km_per_s": 5.4, "lifetime_ps": 2.5, "percent_of_heat": 1.8}, {"branch": 3, "at": "q = (0, 1/5, 1/7)", "equivalent_wavevectors": 4, "frequency_cm-1": 71, "speed_km_per_s": 5.5, "lifetime_ps": 2.0, "percent_of_heat": 1.7}], "heat_capacity_weighted_anharmonic_linewidth_percent_of_frequency": 6.8, "cubic_forces_at_classical_thermal_displacements_percent_of_harmonic": 22, "four_phonon_percent_of_heat_carrying_phonons_scattering": 28, "tunnelling_percent_of_conductivity": 39}, "structure": {"cell": {"a": 10.042, "b": 8.911, "c": 5.522, "beta": 107.65}, "sites": [["Na", "4e", 0, 0.1994, 0.25], ["Fe", "4e", 0, 0.5969, 0.25], ["Ge", "8f", 0.2121, 0.0938, 0.7698], ["O", "8f", 0.1053, 0.4187, 0.1308], ["O", "8f", 0.1382, 0.0078, 0.985], ["O", "8f", 0.1426, 0.2713, 0.6973]], "relaxed_in": "r²SCAN+U (U = 2.5 eV on Fe)", "starting_structure": "a calculated one from the Materials Project"}, "ground_state": {"method": "r²SCAN+U", "program": "dft", "energy_above_hull_meV_per_atom": 0, "magnetic_order": "antiferromagnetic"}, "notes_on_the_results": {"notes": ["The conductivity would be 27% higher without four-phonon scattering, and unchanged in the relaxation-time approximation.", "Our own correction for the longest sound waves, which phono3py's mesh samples poorly, gives 9% of the conductivity.", "The grains' walls are taken to scatter every phonon. The conductivity in grains includes 0.78 W/(m K) of tunnelling, which was calculated again with the walls' scattering added to the modes' widths. The values by axis within one grain include tunnelling.", "Tunnelling isn't calculated again for the mean values without four-phonon scattering and with one isotope of each element, but is held at 0.77 W/(m K).", "By the fitted force constants, the lowest optical mode at Γ is 89 cm⁻¹, with 68% of its kinetic energy on O (60% on O2) and 29% on Ge; and the lowest mode of the waves that double the cell, at the zone-boundary point q = (1, 0, 0), is 39 cm⁻¹, with 58% of its kinetic energy on O (44% on O2), 21% on Ge and 11% on Na. Under 40 cm⁻¹ the fit can be off by tens of cm⁻¹, and can hide a weak instability. A mode can be low because its atoms are heavy, so these shares needn't show which atom is held most loosely.", "At 600 K its phonons are strongly damped. Heat then also shifts their frequencies, which is left out, and can change the value by a third or more.", "A separate calculation of its harmonic spectrum, by frozen waves, found no imaginary mode at its own wavevectors."]}, "run_times": {"this_property": ["Drawing of randomly displaced supercells: 5 s on 4 vCPUs (AMD EPYC).", "r²SCAN+U single point, 40 runs (spin-polarised): from 20 s (120 atoms, 2 k-points) to 1.8 min (200 atoms, 4 k-points) on 16 vCPUs (AMD EPYC), summing to 33 min.", "PBEsol+U single point, 2 runs (40 atoms, spin-polarised): 13 s (24 k-points) and 30 s (84 k-points) on 16 vCPUs (AMD EPYC).", "PBEsol+U relaxation (40 atoms, 24 k-points, spin-polarised, 7 steps): 25 s on 16 vCPUs (AMD EPYC).", "PBEsol+U single point with band energies, 2 runs (40 atoms, 84 k-points, spin-polarised): 40 s (bands at 32 k-points) and 62 s (bands at 60 k-points) on 16 vCPUs (AMD EPYC).", "PBEsol+U DFPT permittivity and Born charges with their ground state (40 atoms, 45 k-points, further k-points of its own for the field's response, spin-polarised): 2.4 min on 16 vCPUs (AMD EPYC).", "phono3py and FourPhonon, phonon Boltzmann transport with three-phonon scattering and randomly sampled four-phonon processes, after a fit of force constants to given forces (20 atoms, 350 three-phonon q-points): 6.7 min on 16 vCPUs (AMD EPYC).", "Together these used 12 vCPU-hours."]}}